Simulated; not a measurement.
{"formula": "K2LiZnF6", "space_group": "Fm-3m", "property": "relaxed structure and formation energy", "method": {"name": "r²SCAN", "program": "dft", "known_error": "On oxides and halides in our tests, it missed measured formation enthalpies by 0.07 eV per atom and volumes by 1% on average. Its competing phases and elements may have used any of our builds. Put on one zero, their energies agreed within 0.13 meV per atom in nine of ten, but about one magnetic run in fifty ended in another state."}, "notes": ["A learned potential took the relaxation's first steps, and DFT finished it. No distortion of lower symmetry was looked for, except any that an order of spins or orbitals brings, so the crystal may be unstable against one.", "The hull is built from a list of measured and predicted phases of these elements, in the same method. Most of those were relaxed by a learned potential and then loosely by DFT, which in a few left the potential's cell as it was.", "The states at the Fermi level are averaged over about 0.1 eV.", "The formation energy is relative to bcc K, bcc Li, hcp Zn and F₂ molecules.", "Our list of phases has no other structure of this formula, so none was compared.", "Without a U, r²SCAN can turn an insulating oxide or halide with moments into a metal.", "r²SCAN can give a metal moments that are too large, or that the real one lacks, and can choose the wrong order."], "caution": "Some of these results are doubtful; see the notes after them.", "structure": {"cell": {"a": 7.944}, "sites": [["K", "8c", 0.25, 0.25, 0.25], ["Li", "4a", 0, 0, 0], ["Zn", "4b", 0.5, 0.5, 0.5], ["F", "24e", 0.2557, 0, 0]], "relaxed_in": "r²SCAN", "before_relaxation": {"source": "a calculated one from the Alexandria database", "space_group": "Fm-3m", "cell": {"a": 8.135}, "sites": [["K", "8c", 0.25, 0.25, 0.25], ["Li", "4a", 0, 0, 0], ["Zn", "4b", 0.5, 0.5, 0.5], ["F", "24e", 0.2557, 0, 0]]}}, "values": {"formation_energy_eV_per_atom": -2.687, "energy_above_hull_meV_per_atom": 0, "cohesive_energy_eV_per_atom": 3.69, "band_gap_eV": 0.0, "states_at_fermi_level_per_eV_per_atom": 0.43, "unenhanced_sommerfeld_coefficient_mJ_per_K2_per_mol_of_atoms": 1.02, "density_g_per_cm3": 3.5, "volume_Å3_per_atom": 12.53, "magnetic_order": "ferromagnetic", "kind_of_order_is_decided_in_this_method": true, "net_moment_μB_per_formula_unit": 1.0, "dimensions_of_bonding": 3, "is_polar": false, "nearest_neighbours_Å": {"Zn–F": 1.94, "Li–F": 2.03, "K–F": 2.81}, "neighbours": {"K": "12 F at 2.81 Å [KF₁₂ cuboctahedron]", "Li": "6 F at 2.03 Å [LiF₆ octahedron]", "Zn": "6 F at 1.94 Å [ZnF₆ octahedron]", "F": "1 Zn at 1.94 Å, 1 Li at 2.03 Å and 4 K at 2.81 Å"}, "shortest_distances_of_other_pairs_Å": {"K–Li": 3.44, "K–Zn": 3.44, "K–K": 3.97, "Li–Zn": 3.97}, "lowest_mixture_of_other_formulas": [{"formula": "K3LiZn2F9", "space_group": "P-3m1", "share_of_atoms": 0.75, "formation_energy_eV_per_atom": -2.746, "structure_is_from": "Alexandria"}, {"formula": "KF2", "space_group": "I4/mmm", "share_of_atoms": 0.15, "formation_energy_eV_per_atom": -2.048, "structure_is_from": "our own calculations"}, {"formula": "LiF", "space_group": "Fm-3m", "share_of_atoms": 0.1, "formation_energy_eV_per_atom": -3.171, "structure_is_from": "the Materials Project"}], "energy_above_that_mixture_meV_per_atom": -4}, "notes_on_the_results": {"notes": ["Through its 6 F, Li shares corners with 6 Zn. Through its 6 F, Zn shares corners with 6 Li. That count leaves out K.", "The relaxed crystal is itself among the listed phases, one from Alexandria.", "The Zn ions lie on a symmetry axis and, by a rough count from the net moment, may have their d level partly filled. Uniform strains that split it led to no clearly lower state, but no run started from a Jahn–Teller distortion that alternates from ion to ion. So r²SCAN could have missed a gap that needs such a distortion, or an order of the orbitals or charges."]}, "run_times": {"relaxation_and_ground_state": ["The learned potential PET-MAD, first guess at the structure, which DFT may not use (10 atoms): 10 s on 4 vCPUs (Intel Xeon).", "r²SCAN single point, 13 runs: from 2 s (10 atoms, 5×5×5 k-mesh, light settings) to 13 s (20 atoms, 108 k-points, spin-polarised, light settings) on 4 vCPUs, summing to 73 s.", "r²SCAN single point, 2 runs (spin-polarised): 10 s (40 atoms, 64 k-points, light settings) and 13 s (20 atoms, 512 k-points) on 16 vCPUs.", "r²SCAN relaxation, 5 runs (spin-polarised): from 6 s (10 atoms, 7×7×7 k-mesh, 6 steps) to 55 s (40 atoms, 256 k-points, 2 steps) on 16 vCPUs, summing to 1.8 min.", "r²SCAN single point with band energies (10 atoms, 1,024 k-points, bands at 72 k-points, spin-polarised): 9 s on 16 vCPUs (Intel Xeon).", "r²SCAN single point with band energies (10 atoms, 1,024 k-points, bands at 2 k-points, spin-polarised): 19 s on 4 vCPUs (Intel Xeon).", "Together these used 44 vCPU-minutes."]}}